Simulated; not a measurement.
{"formula": "MoO3", "space_group": "Pnma", "property": "surface energy and band edges", "of": {"face": "(1 0 0)", "termination": "O, with Mo at 1.66 Å beneath it as cut"}, "method": {"name": "r²SCAN+rVV10 on a slab, with HSE06 for the band edges that are marked so", "program": "dft", "known_error": "In our tests on ten faces, ionisation energies were on average 0.4 eV off in HSE06 and 0.8 in r²SCAN, and up to 1.1 and 1.7 too low (MgO), and seven faces' affinities 0.3 and 0.4 eV off on average, and up to 0.9 and 1.2; the surface energy is untested."}, "notes": ["Layers, chains or molecules can stay where the learned potential left them, with forces under the limit, so the outer atoms' moves are unsure.", "The cut breaks no bond between nearest neighbours.", "The slab is bare and stoichiometric. A learned potential (PET-OMat) chose its cut and starting positions, from which r²SCAN+rVV10 relaxed it, with its middle held. A reconstruction may have been missed.", "The remaining notes are on the crystal's structure and ground state.", "A real form can lie above another if it is made at high pressure or temperature. DFT can also misrank two forms, as r²SCAN puts rutile above anatase, and hcp Co above bcc.", "The gap in r²SCAN+rVV10 is typically 20 to 30% too narrow, by our tests."], "caution": "The crystal's structure or ground state is in some doubt; see the notes after the results.", "values": {"surface_energy_J_per_m2": 0.21, "cleavage_energy_meV_per_A2": 26.4, "ionisation_energy_eV": 8.87, "electron_affinity_eV": 6.55, "ionisation_energy_hse06_eV": 9.58, "electron_affinity_hse06_eV": 6.3, "gap_at_face_eV": 2.32, "tensile_surface_stress_averaged_over_directions_N_per_m": 0.5, "outer_atoms_move_out_from_slab_middle_A": {"O": 0.01}}, "measured": ["Measured on MoO3 (Pnma): electron affinity 6.4 eV.", "Measured on MoO3 (Pnma): ionisation energy 9.5 eV."], "structure": {"cell": {"a": 13.766, "b": 3.677, "c": 3.907}, "sites": [["Mo", "4c", 0.105, 0.25, 0.0779], ["O", "4c", 0.0889, 0.25, 0.5205], ["O", "4c", 0.2256, 0.25, 0.0345], ["O", "4c", 0.4338, 0.25, 0.4999]], "relaxed_in": "r²SCAN+rVV10", "starting_structure": "a measured one from the Crystallography Open Database", "slab": {"atoms": 32, "thickness_A": 27.5, "surface_cell": {"a": 3.68, "b": 3.91, "gamma": 90.0}}}, "ground_state": {"method": "r²SCAN+rVV10", "program": "dft", "energy_above_hull_meV_per_atom": 24, "magnetic_order": "none"}, "notes_on_the_results": {"notes": ["The remaining notes are on the crystal's structure and ground state.", "The crystal lies 24 meV per atom above another structure of this formula, in space group P2_1/c."]}, "run_times": {"this_property": ["The learned potential PET-OMat, first guess at the structure, which DFT may not use (16 atoms): 13 s on 4 vCPUs (AMD EPYC).", "The learned potential PET-OMat, screening and relaxations of candidate slabs (at most 128 atoms, 12 faces): 13 min on 16 vCPUs (AMD EPYC).", "r²SCAN+rVV10 relaxation in a fixed cell, 2 runs (25 k-points, cell with vacuum): 25 s (16 atoms, 4 steps) and 55 s (32 atoms, 2 steps) on 16 vCPUs.", "r²SCAN+rVV10 single point, 3 runs (16 atoms): from 10 s (72 k-points) to 22 s (36 k-points, cell with vacuum) on 4 vCPUs (AMD EPYC), summing to 44 s.", "r²SCAN+rVV10 single point (32 atoms, 36 k-points, cell with vacuum): 20 s on 16 vCPUs (AMD EPYC).", "r²SCAN+rVV10 single point with band energies (32 atoms, 36 k-points, bands at 39 k-points, cell with vacuum): 44 s on 16 vCPUs (AMD EPYC).", "r²SCAN+rVV10 single point with band energies, 2 runs (16 atoms, bands at 1 k-point): 8 s (50 k-points) and 8 s (36 k-points) on 4 vCPUs (AMD EPYC).", "HSE06 single point with band energies (16 atoms, 50 k-points, bands at 2 k-points): 32 s on 16 vCPUs (AMD EPYC).", "HSE06 single point (16 atoms, 16 k-points, cell with vacuum): 54 s on 16 vCPUs (Intel Xeon).", "Together these used 4.5 vCPU-hours."]}}